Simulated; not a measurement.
{"film": "amorphous In–Ga–Zn oxide (In:Ga:Zn = 5:1:6)", "defect": "one H in an oxygen vacancy", "method": "Plane-wave PAW DFT in VASP 6.6.1, with the potentials In_d, Ga_d_GW, Zn, O and H, at 450 eV, in a periodic amorphous cell of about 72 metal atoms, made self-consistent at the one k-point (¼, ¼, ¼). Each run begins with a rough one in PBEsol, which in a charged cell gives a BRMIX warning, as it starts from neutral atoms. Every run is a single point at a structure that r²SCAN relaxed in our DFT code, in a cell that a learned potential had quenched. A defect's structure is a minimum from a search about one site. It needn't be the lowest there, nor its charge the stable one. The cell has one defect for about 100 O, and a uniform background cancels any charge. Its O are matched to the perfect film's by the least movement, which also names any vacant site, and a distance from the defect is from the nearest of that site and its H. r²SCAN and LAK are meta-GGAs, and HSE06 is a screened hybrid. A shift is a core electron's binding energy, as XPS sees it, less its element's mean in the perfect cell. An initial-state shift has no hole, and is that of the depth of r²SCAN's 1s level, for the metals too. A shift with the hole comes from the cost in total energy of taking an electron from one atom's O 1s, In 3d, Ga 2p or Zn 2p shell and out of the cell, while the valence electrons relax, without spin, and the atoms and the other core electrons are held. That cost less the 1s level's depth is set against its mean over eight O, or two atoms of that metal, drawn at random from the perfect cell, and the difference is added to the initial-state shift. A defect's cell is aligned with the perfect one on the levels of the half of the atoms that lie furthest from the defect. The atoms described are any hydroxyl's O, the nearest metal to any H on metal and, where electrons are trapped, the nearby metal or pair of metals whose spheres gain most s electrons in r²SCAN. Beside an H, those must also match the metals that hold the electrons in our DFT code. If that leaves no O or no metal, the most changed one is added, which is that within 4 Å whose 1s level the defect moves most, up or down. In, Ga and Zn count as bonded to O within 2.65, 2.35 and 2.5 Å, and to H within 2.45, 2.2 and 2.25, and H to O within 1.3.", "film's_making": "The film is modelled by 7 cubic, periodic and stoichiometric cells of 162 atoms, with no surface and no hydrogen of their own. A learned potential cooled each from a melt, at 10 K/ps from 1,900 to 700 K, at no pressure. 1 more of this film's cells was dropped for beginning to crystallise. r²SCAN relaxed the cells to zero pressure, though a cube keeps a shear stress of about 1 GPa, and aged them: it put a vacancy (neutral, and +2) or a proton at each O, or a hydride beside each metal atom, relaxed, undid that and relaxed again, and kept any form that was over 0.04 eV lower with no O–O or metal–metal bond. A wider search can still find lower ones. A sputtered or ALD film isn't made so, and its structure may differ.", "known_errors": "An initial-state shift can have the wrong sign beside a defect: in our first 450 or so defects, r²SCAN's hole added 0.4 to 1.0 eV at a hydroxyl, and took 0.3 to 1.0 eV from a metal with trapped electrons, 0.2 ± 0.1 from a hydride's metal and 0.1 ± 0.2 from an O beside a vacancy. Beside a charged defect that was alone, with no free carriers, the shifts would be roughly 0.2 eV higher for each positive charge and lower for each negative one, which can be 100% of them, and that isn't added. The few drawn atoms leave the zero of the shifts with a hole unsure by about 0.04 eV, or 8% of a shift of 0.5 eV. In five defects' cells, a cutoff of 600 eV or four k-points moved r²SCAN's shifts by at most 0.01 eV, or 2% of their mean size. Between gases, such shifts were within about 5% of those of PySCF with all electrons, though each metal had only two or three gases. No larger cell was tried, and no second code has repeated a film.", "lab_check": "Against hydroxyls' measured O 1s shifts in eight crystalline hydroxides and oxyhydroxides, r²SCAN's were 14% (0.16 eV) off on average, mostly too small, which passes our bar of 25%. LAK's and HSE06's were 12% off. In amorphous InGaZnO₄, ZnGa₂O₄ and ZnAl₂O₄, seven separations of O 1s from a metal's line, less the same in that metal's own oxide, were 92% (0.23 eV) off in r²SCAN, which misses that bar, though the sources themselves scatter by 0.1 to 0.3 eV. The shifts of metal–metal bonds in GaSe and InSe had the right sign and were 33% too small, but are too few for a test. No shift at a vacancy or a hydride was checked.", "series": "XPS shifts: single H atoms in oxygen vacancies in amorphous In–Ga–Zn oxide (In:Ga:Zn = 5:1:6)", "cell": {"name": "cell 6, site 120", "atoms_with_no_defect": "In30 Ga6 Zn36 O90", "side_Å": 12.75, "film's_density_g/cm³": 6.14}, "charge": "+1", "hydrogen_is": "H on metal", "metals_about_the_vacant_site_in_the_perfect_film": "In2Zn2", "atoms_within_4_Å_of_the_defect_or_described_below,_by_their_numbers_in_this_cell,_xyz_in_Å": "the vacant site: -0.14 -0.07 0.08; H 161: 0.00 0.00 0.00; Zn 37: 0.13 -0.25 1.78; In 4: -0.32 0.34 -1.87; In 10: 1.98 -1.45 -0.27; O 96: -1.70 -1.00 1.97; O 86: 0.30 -2.73 -0.19; Zn 42: -2.80 0.26 0.98; O 147: 1.08 2.06 -1.65; O 100: 1.76 -0.62 -2.20; O 90: 1.72 -1.36 1.88; Zn 67: -1.22 -2.71 1.13; O 87: -1.99 1.83 -1.52; O 110: -1.72 -1.41 -2.32; O 77: 0.33 1.20 2.99; O 73: 3.49 0.05 -0.16; Zn 55: -0.85 2.58 2.40; O 152: -2.61 1.98 1.74; In 23: 3.03 1.41 -1.64; Zn 70: -3.10 -2.10 -1.04; O 108: -3.87 -0.39 -0.44; O 85: -0.75 3.72 0.80", "atoms": [{"line": "O 1s of atom 73", "is": "the most changed O within 4 Å", "neighbours_(and_how_many_O_each_metal_has)": "Ga at 1.82 Å (4 O), In at 2.07 Å (5 O), In at 2.13 Å (5 O)", "from_the_defect_Å": 3.49, "in_the_perfect_film": "Ga at 1.87 Å (4 O), Ga at 1.97 Å (4 O), In at 2.14 Å (5 O), In at 2.40 Å (6 O)", "moved_from_there_Å": 0.22, "initial-state_shift_in_r²SCAN_eV": 0.13, "of_which_the_change_from_the_perfect_film_eV": -0.8, "shift_with_the_hole_eV": {"r²SCAN": 0.33, "LAK": 0.37, "HSE06": 0.34}}, {"line": "Zn 2p of atom 37", "is": "the nearest metal to an H on metal", "neighbours": "O at 1.90, 1.94 and 1.99 Å; H at 1.81 Å; nearest metal Zn at 2.88 Å", "from_the_defect_Å": 1.74, "in_the_perfect_film": "O at 1.90, 1.93, 1.99 and 1.99 Å; nearest metal Zn at 2.72 Å", "moved_from_there_Å": 0.27, "initial-state_shift_in_r²SCAN_eV": 0.6, "of_which_the_change_from_the_perfect_film_eV": 0.65, "shift_with_the_hole_eV": {"r²SCAN": 0.27, "LAK": 0.23, "HSE06": 0.27}}], "other_atoms_within_4_Å": {"columns": "the atom (and its neighbours), its distance from the defect in Å, its initial-state shift in r²SCAN, and the change in that from the perfect film, in eV", "rows": ["In 4 (5 O and 1 H, was 6 O) 1.93 0.34 0.44", "In 10 (5 O, was 6 O) 2.47 -0.03 -0.03", "O 96 (Zn4) 2.63 0.47 0.44", "O 86 (In2Zn) 2.72 -0.14 0.22", "Zn 42 (4 O) 2.83 0.46 0.43", "O 147 (In3) 2.85 -0.23 0.04", "O 100 (In4) 2.89 0.07 -0.09", "O 90 (InZn3) 2.89 -0.07 0.01", "Zn 67 (4 O) 3.05 0.14 0.15", "O 87 (In4) 3.09 -0.14 0.07", "O 110 (In2Zn2) 3.17 0.28 0.26", "O 77 (Zn4) 3.21 0.07 0.12", "Zn 55 (4 O) 3.59 -0.44 0.04", "O 152 (In2Zn2) 3.61 0.00 0.18", "In 23 (5 O) 3.73 -0.14 -0.25", "Zn 70 (4 O) 3.77 0.33 0.11", "O 108 (InZn3) 3.78 0.38 0.20", "O 85 (InGaZn) 3.88 -0.28 0.00"]}, "initial-state_shifts_in_r²SCAN_of_the_cell's_89_O": {"mean_change_from_the_perfect_film_of_the_12_within_4_Å_eV": 0.06, "greatest_eV": {"here": 0.82, "at_the_same_sites_in_the_perfect_film": 0.93}, "number_over_+0.8_eV": {"here": 1, "at_the_same_sites_in_the_perfect_film": 1}}, "rough_addition_to_the_shifts_beside_the_defect_if_it_were_alone,_with_no_background_or_free_carriers,_as_a_point_charge_in_the_film's_calculated_static_permittivity_eV": 0.19, "mean_seconds_for_one_hole_on_16_vCPUs,_with_the_last_two_starting_from_r²SCAN's_orbitals": {"the start in PBEsol": 228, "r²SCAN": 418, "LAK": 500, "HSE06": 2424}, "run_times": ["r²SCAN ground state, with core levels and field gradients, in VASP, 2 runs (162 atoms): 634 to 852 s each on 16 vCPUs (AMD EPYC, Intel Xeon).", "single points with a core hole in r²SCAN, then LAK, then HSE06, in VASP, 2 runs (162 atoms): 3,241 to 3,905 s each on 16 vCPUs (AMD EPYC).", "LAK ground state, with core levels and field gradients, in VASP (162 atoms): 878 s on 16 vCPUs (AMD EPYC).", "HSE06 ground state, with core levels and field gradients, in VASP (162 atoms): 2,172 s on 16 vCPUs (AMD EPYC)."]}